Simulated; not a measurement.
{"formula": "HoNi4As2", "space_group": "P4_2/mnm", "property": "optical response and colour of a metal", "method": {"name": "r²SCAN", "program": "our DFT code", "known_error": "In our tests on 21 metals, its reflectance near 633 nm missed the measured one by 4 percentage points in the median, but by 19 to 28 in copper, TiN and AuAl₂, and in an earlier test by 38 in VN."}, "notes": ["The spectrum is that of independent particles, without local fields or spin–orbit coupling. The free electrons' damping isn't calculated, but taken as 0.1 eV. The transitions between bands are smeared by 0.1 eV, and their lifetimes, which would smooth peaks and dips, are left out.", "A reflectance is a flat surface's at normal incidence, and the colour is that of its mirror reflection in daylight. They and ε are means over polarisations. The film is free-standing and has that mean ε, and the sunlight is AM1.5G. The sphere is far smaller than the wavelength, and a value for a range is a mean over photon energy.", "The 4f electrons of Ho are held in the core, so every transition from or to them is missing.", "The lowest plasmon is taken as the first energy at which ε₁ rises through zero with an ε₂ under 2, or under 5 if that zero is sharp. The strongest peak of energy loss can lie far higher. Over 8 eV ε₁ often grazes zero, so the plasmon can be many eV wide, and another zero could have counted. Its energy hasn't been tested against measurement.", "The remaining notes are on the crystal's structure and ground state.", "Ho is calculated as trivalent, with its 4f electrons held in the core, so their moment and levels are left out. Its PAW file is pslibrary's, regenerated with an added f projector that was set by agreement with VASP."], "structure": {"cell": {"a": 7.184, "c": 3.728}, "sites": [["Ho", "2a", 0, 0, 0], ["Ni", "8i", 0.1541, 0.5878, 0], ["As", "4f", 0.2818, 0.2818, 0]], "relaxed_in": "r²SCAN", "starting_structure": "a calculated one from the Materials Project"}, "values": {"unscreened_plasma_energy_of_free_electrons_eV": 2.96, "least_unscreened_plasma_energy_over_polarisations_eV": 2.56, "polarisation_of_plasmon_and_onset": "along c", "lowest_plasmon_eV": 18.88, "interband_onset_eV": null, "reflectance_percent": {"450 nm": 44, "550 nm": 47, "633 nm": 53, "650 nm": 53}, "permittivity_at_633_nm": {"ε1": -2.3, "ε2": 15}, "interband_ε2": {"0.5 eV": 97, "0.75 eV": 56, "1 eV": 27, "1.25 eV": 24, "1.5 eV": 19, "2 eV": 14, "3 eV": 9.7, "5 eV": 8.7}, "plasmonic_quality_−ε1/ε2_at_633_nm": 0.15, "colour_CIELAB": {"L*": 75, "a*": 3, "b*": 5, "C*": 6}, "sunlight_absorbed_by_an_opaque_piece_percent": 44, "daylight_through_a_10_nm_film_percent": 34, "width_of_hyperbolic_range_eV": 0.0, "absorption_of_a_small_sphere_in_water_um2_per_um3": {"400 to 700 nm": 21, "700 to 1350 nm": 6.6}, "mean_interband_ε2_from_800_to_2500_nm": 40}, "ground_state": {"method": "r²SCAN", "program": "our DFT code", "energy_above_hull_meV_per_atom": 2, "magnetic_order_without_4f_moments": "none"}, "notes_on_the_results": {"notes": ["The free electrons' plasma energy is 2.96 eV (2.6 across c and 3.6 along c). The plasmon is given for light polarised along c, where the crystal conducts best. That polarisation's ε₁ first rises through zero at 2.32 eV, but with an ε₂ of 8.8 that is too damped to count as a plasmon. The lowest zero that is sharp, or has little loss, is the plasmon at 18.88 eV.", "Up to 8 eV, the mean ε₂ of the transitions between bands has a local peak of 9.2 at 5.2 eV. For light polarised along c, the ε₂ of the transitions between bands is already over 1 at 0.3 eV, the lowest energy that is looked at, so no onset is given. A clear window, in which it stays under 1 just above the plasmon, is looked for only where the plasmon lies under 5 eV.", "At 633 nm, depending on the polarisation, it reflects 51% across c and 57% along c, a contrast of 7 points by the unrounded values.", "Between 0.5 and 5 eV, a small sphere of it in water absorbs with its most prominent peak at 3.84 eV, where its cross-section for each volume is 42 μm² per μm³ and ε is 0.68 + 7.1i for the polarisation that absorbs most. The sphere's plasmon needs ε₁ near −3.5 and a small ε₂.", "From 2.33 eV to 3.04 eV, ε₁ is negative for one polarisation and positive for another, and that is the widest of several such stretches. But to count as hyperbolic it has to be larger in size than ε₂ in both, and no such range is 0.05 eV wide. Within that stretch it comes nearest at 2.40 eV, where ε is −1.2 + 13i across c and 1.2 + 8.7i along c."]}, "run_times": {"this_property": ["Our DFT code, r²SCAN single point with independent-particle optics (14 atoms, 300 k-points, 110 empty bands, k·p interpolation between the k-points): 37 min on 4 vCPUs (AMD EPYC)."]}}